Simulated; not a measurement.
{"material": "amorphous Ga₀.₉Si₀.₁O₁.₅₅ on monolayer MoS₂", "family": "amorphous insulators on monolayer channels", "design": {"channel": "MoS2", "host": "Ga", "guest": "Si", "share": 0.1, "nitrogen": 0}, "what": "one cell of amorphous Ga₀.₉Si₀.₁O₁.₅₅", "formula": "Ga44O76Si5", "method": "Quenched from the melt with the learned potential PET-MAD, which also gave the vibrations, and relaxed with its cell in r²SCAN (our DFT code). The gap with vibrations is from one snapshot, so its difference from the gap at rest is noisy. A gap is at Γ. It passes over one filled level for every 20 anions, and up to as many empty ones that are spread over fewer than ten atoms. The optical permittivity is from r²SCAN in VASP.", "check_against_measurements": {"summary": "This method failed its check, against 20 barriers for holes by photoemission on MoS₂ and WS₂ of one or more layers. A change of insulator was 1.31 eV off (root mean square), where 0.5 was allowed and predicting no change gives 1.28. The values were 1.0 eV off, and the worst, one each of TiO₂ and ZnO, 2.5 eV. Three changes of channel on silica were 0.95 eV off, against 0.57. Six conduction edges by internal photoemission were from 0.4 eV too low to 1.4 eV too high. These figures are from before hydrogen was tethered to the anions in the melt. The channel's gap, which the barrier for electrons subtracts, is unchecked, as are the density, the permittivity and the bonds.", "properties": {}}, "caveats": ["By our own rule, a cell is partly crystallised if its cations' strongest Bragg peak is over half a perfect crystal's. Glassy ones have 0.15 to 0.4 of it, and some lie between.", "The hybrid's gaps of these glasses can miss those of real films by about 2 eV either way. Silica's is 9.9 eV against a measured 8.9 (Afanas'ev and Stesmans, 2000)."], "quench_ps": 14.7, "partly_crystallised": false, "density_g_cm3": 4.527, "optical_permittivity_zz": 3.149, "gap_ev": {"r2scan": 2.743, "hse06": 3.905, "dielectric_dependent_pbe0": 5.328, "dielectric_dependent_pbe0_with_vibrations": 5.081}, "cations": {"Ga": {"anions_around": 4.386, "median_bond_angstrom": 1.882}, "Si": {"anions_around": 4.0, "median_bond_angstrom": 1.612}}, "largest_force_left_ev_angstrom": 0.032, "structure_from_learned_potential": {"lattice_angstrom": [[11.794, 0.0, 0.0], [0.0, 11.794, 0.0], [0.0, 0.0, 11.794]], "sites_fractional": [["Ga", 0.4184, 0.3752, 0.1257], ["O", 0.2016, 0.6596, 0.0951], ["O", 0.7738, 0.1097, 0.7775], ["O", 0.2826, 0.0332, 0.8129], ["Ga", 0.6226, 0.2551, 0.072], ["O", 0.2114, 0.699, 0.4222], ["O", 0.0941, 0.133, 0.535], ["Ga", 0.579, 0.3572, 0.7885], ["O", 0.7333, 0.5425, 0.2039], ["Si", 0.6492, 0.3045, 0.5285], ["Ga", 0.289, 0.0182, 0.9868], ["O", 0.0852, 0.3897, 0.4277], ["O", 0.3261, 0.462, 0.6774], ["Ga", 0.4134, 0.5843, 0.3959], ["O", 0.1275, 0.6106, 0.6155], ["Ga", 0.376, 0.9988, 0.6969], ["O", 0.6419, 0.2481, 0.9036], ["O", 0.318, 0.0285, 0.1561], ["O", 0.5756, 0.4041, 0.0829], ["O", 0.7765, 0.8247, 0.4354], ["O", 0.1788, 0.9128, 0.9787], ["Ga", 0.4969, 0.7444, 0.6824], ["O", 0.691, 0.3564, 0.6524], ["Si", 0.673, 0.8607, 0.5256], ["O", 0.5289, 0.5235, 0.312], ["Ga", 0.6718, 0.5812, 0.3374], ["O", 0.5305, 0.3571, 0.4878], ["O", 0.9781, 0.9566, 0.3938], ["Ga", 0.6763, 0.9609, 0.1275], ["O", 0.7216, 0.9527, 0.6103], ["Ga", 0.5543, 0.513, 0.9732], ["Ga", 0.0789, 0.7234, 0.5043], ["O", 0.6679, 0.8997, 0.9842], ["Ga", 0.2424, 0.1236, 0.487], ["Ga", 0.9372, 0.9465, 0.079], ["O", 0.7574, 0.3057, 0.1764], ["Ga", 0.0135, 0.2621, 0.4857], ["Ga", 0.4364, 0.285, 0.3899], ["O", 0.3798, 0.6817, 0.2699], ["O", 0.4708, 0.6126, 0.7525], ["Ga", 0.0358, 0.982, 0.5368], ["Ga", 0.8041, 0.2348, 0.3119], ["Ga", 0.8494, 0.3761, 0.6888], ["O", 0.1492, 0.8665, 0.5397], ["O", 0.9863, 0.797, 0.0706], ["Ga", 0.0015, 0.6294, 0.7137], ["O", 0.7469, 0.5745, 0.4669], ["Ga", 0.2724, 0.5493, 0.0182], ["O", 0.1871, 0.0622, 0.3477], ["Ga", 0.9321, 0.7708, 0.9211], ["O", 0.6007, 0.726, 0.2798], ["O", 0.8427, 0.4632, 0.0307], ["O", 0.2768, 0.3973, 0.0532], ["O", 0.3645, 0.8852, 0.3785], ["Si", 0.3779, 0.5238, 0.7926], ["O", 0.8409, 0.3203, 0.834], ["Ga", 0.6561, 0.0729, 0.6767], ["O", 0.2136, 0.2543, 0.7117], ["Ga", 0.0735, 0.1386, 0.2639], ["O", 0.9794, 0.647, 0.3939], ["O", 0.8181, 0.9281, 0.1857], ["O", 0.6135, 0.7529, 0.5791], ["Ga", 0.2184, 0.6744, 0.2617], ["O", 0.9155, 0.2839, 0.5949], ["Ga", 0.1841, 0.1567, 0.8219], ["O", 0.7455, 0.0829, 0.3441], ["Ga", 0.4687, 0.0784, 0.1461], ["Ga", 0.8372, 0.9511, 0.3449], ["O", 0.012, 0.0779, 0.1253], ["O", 0.2768, 0.5736, 0.8679], ["O", 0.4608, 0.2273, 0.0942], ["O", 0.6305, 0.162, 0.5473], ["O", 0.0286, 0.126, 0.8534], ["O", 0.453, 0.4336, 0.8697], ["O", 0.4911, 0.1502, 0.3301], ["O", 0.155, 0.5253, 0.2649], ["O", 0.583, 0.9275, 0.4395], ["O", 0.3911, 0.6659, 0.5331], ["O", 0.3043, 0.482, 0.4396], ["O", 0.5405, 0.9392, 0.2061], ["O", 0.8305, 0.1539, 0.986], ["Si", 0.7729, 0.2106, 0.8762], ["Ga", 0.5098, 0.6321, 0.18], ["O", 0.3095, 0.2667, 0.4874], ["Ga", 0.849, 0.6831, 0.4791], ["Ga", 0.9256, 0.0237, 0.793], ["Ga", 0.6606, 0.7486, 0.9329], ["O", 0.9576, 0.9606, 0.6638], ["O", 0.8925, 0.5167, 0.7489], ["O", 0.5865, 0.6568, 0.0332], ["Ga", 0.5449, 0.9477, 0.8891], ["Ga", 0.6018, 0.0818, 0.4087], ["O", 0.38, 0.8461, 0.6508], ["O", 0.5634, 0.8053, 0.8214], ["O", 0.4832, 0.2694, 0.7058], ["O", 0.4467, 0.003, 0.99], ["O", 0.7384, 0.3138, 0.4262], ["O", 0.7996, 0.6835, 0.9065], ["O", 0.6329, 0.1073, 0.1167], ["O", 0.9161, 0.4271, 0.2508], ["O", 0.9019, 0.929, 0.9197], ["Ga", 0.2649, 0.5604, 0.5671], ["Ga", 0.1787, 0.283, 0.0744], ["O", 0.3665, 0.3606, 0.2738], ["O", 0.5282, 0.0277, 0.7534], ["Ga", 0.3028, 0.8148, 0.5097], ["O", 0.941, 0.7216, 0.5979], ["Ga", 0.2185, 0.3906, 0.3307], ["O", 0.1738, 0.8274, 0.2261], ["Ga", 0.3446, 0.3005, 0.6492], ["Ga", 0.0148, 0.5052, 0.3347], ["Ga", 0.1454, 0.8011, 0.0702], ["Ga", 0.2615, 0.9464, 0.2732], ["O", 0.2231, 0.1653, 0.978], ["O", 0.354, 0.051, 0.5567], ["O", 0.9535, 0.1988, 0.3477], ["O", 0.0365, 0.6958, 0.8441], ["O", 0.0387, 0.3163, 0.0267], ["Ga", 0.9825, 0.1827, 0.9958], ["O", 0.4195, 0.5427, 0.084], ["Si", 0.8128, 0.4401, 0.1611], ["O", 0.6613, 0.4845, 0.857], ["Ga", 0.8124, 0.5159, 0.8912], ["Ga", 0.505, 0.8425, 0.3214], ["O", 0.1633, 0.2643, 0.2317]]}, "structure_after_r2scan": {"lattice_angstrom": [[12.072, -0.171, -0.084], [-0.171, 11.764, 0.036], [-0.084, 0.036, 11.429]], "sites_fractional": [["Ga", 0.419, 0.3753, 0.1181], ["O", 0.2191, 0.672, 0.1003], ["O", 0.7701, 0.1097, 0.7751], ["O", 0.2756, 0.0188, 0.8166], ["Ga", 0.6209, 0.2632, 0.0721], ["O", 0.232, 0.705, 0.4486], ["O", 0.0779, 0.1416, 0.5297], ["Ga", 0.5787, 0.3551, 0.7889], ["O", 0.7428, 0.5513, 0.1974], ["Si", 0.6436, 0.2995, 0.5232], ["Ga", 0.2879, 0.0167, 0.9912], ["O", 0.0902, 0.3965, 0.428], ["O", 0.3221, 0.457, 0.6775], ["Ga", 0.4354, 0.5659, 0.4076], ["O", 0.1327, 0.6065, 0.6234], ["Ga", 0.3747, 0.9901, 0.7051], ["O", 0.6456, 0.2481, 0.9032], ["O", 0.3205, 0.0383, 0.1584], ["O", 0.5728, 0.4115, 0.0803], ["O", 0.7839, 0.8286, 0.4413], ["O", 0.1688, 0.9204, 0.9965], ["Ga", 0.4934, 0.7281, 0.6734], ["O", 0.6873, 0.3529, 0.6494], ["Si", 0.6752, 0.8532, 0.5292], ["O", 0.5413, 0.522, 0.3083], ["Ga", 0.6808, 0.5909, 0.3318], ["O", 0.5285, 0.353, 0.4811], ["O", 0.9759, 0.9789, 0.3714], ["Ga", 0.6733, 0.9666, 0.128], ["O", 0.715, 0.9462, 0.6213], ["Ga", 0.5493, 0.5205, 0.9648], ["Ga", 0.0877, 0.7223, 0.512], ["O", 0.6646, 0.9052, 0.9812], ["Ga", 0.2277, 0.1333, 0.5122], ["Ga", 0.9353, 0.9452, 0.0788], ["O", 0.758, 0.3146, 0.1704], ["Ga", 0.0062, 0.2736, 0.4791], ["Ga", 0.4355, 0.2743, 0.3816], ["O", 0.3967, 0.6853, 0.2837], ["O", 0.458, 0.6167, 0.7804], ["Ga", 0.0278, 0.9874, 0.525], ["Ga", 0.7997, 0.2348, 0.3066], ["Ga", 0.8417, 0.3807, 0.6841], ["O", 0.1355, 0.8746, 0.5332], ["O", 0.9836, 0.7956, 0.0783], ["Ga", 0.0087, 0.6227, 0.7202], ["O", 0.7592, 0.5773, 0.4636], ["Ga", 0.2691, 0.5502, 0.0267], ["O", 0.1846, 0.0635, 0.3578], ["Ga", 0.9313, 0.768, 0.923], ["O", 0.6084, 0.7298, 0.2767], ["O", 0.8511, 0.4707, 0.0243], ["O", 0.2735, 0.3971, 0.0614], ["O", 0.3671, 0.8935, 0.3754], ["Si", 0.3696, 0.5151, 0.8], ["O", 0.84, 0.3211, 0.8324], ["Ga", 0.6503, 0.0688, 0.6765], ["O", 0.2296, 0.2171, 0.6871], ["Ga", 0.0636, 0.1285, 0.276], ["O", 0.9914, 0.6537, 0.3944], ["O", 0.8127, 0.9266, 0.1798], ["O", 0.619, 0.7405, 0.5796], ["Ga", 0.2379, 0.6811, 0.2759], ["O", 0.912, 0.2947, 0.5901], ["Ga", 0.1815, 0.1438, 0.8175], ["O", 0.7434, 0.0804, 0.3412], ["Ga", 0.4716, 0.0805, 0.1491], ["Ga", 0.8328, 0.9521, 0.3405], ["O", 0.0097, 0.0772, 0.1253], ["O", 0.2636, 0.5533, 0.8701], ["O", 0.4637, 0.2286, 0.0888], ["O", 0.6232, 0.1562, 0.5425], ["O", 0.0273, 0.1222, 0.8458], ["O", 0.4491, 0.4243, 0.8717], ["O", 0.4918, 0.1426, 0.3236], ["O", 0.1646, 0.5348, 0.2673], ["O", 0.5843, 0.9175, 0.4416], ["O", 0.4189, 0.6373, 0.5485], ["O", 0.3072, 0.4823, 0.4376], ["O", 0.5422, 0.9411, 0.2109], ["O", 0.8331, 0.1522, 0.9864], ["Si", 0.7729, 0.2108, 0.8763], ["Ga", 0.5147, 0.6325, 0.1785], ["O", 0.3183, 0.2586, 0.4862], ["Ga", 0.861, 0.6861, 0.4807], ["Ga", 0.9166, 0.0238, 0.7851], ["Ga", 0.6622, 0.7544, 0.9266], ["O", 0.9424, 0.965, 0.6487], ["O", 0.8864, 0.5217, 0.7442], ["O", 0.5888, 0.6606, 0.0298], ["Ga", 0.5389, 0.9416, 0.8895], ["Ga", 0.6013, 0.0706, 0.3997], ["O", 0.3813, 0.8377, 0.6511], ["O", 0.5652, 0.8063, 0.812], ["O", 0.484, 0.2667, 0.7039], ["O", 0.4425, 0.995, 0.9913], ["O", 0.7313, 0.3114, 0.4201], ["O", 0.7961, 0.6886, 0.9017], ["O", 0.6329, 0.1134, 0.1184], ["O", 0.9209, 0.4373, 0.2493], ["O", 0.9007, 0.9251, 0.9152], ["Ga", 0.2707, 0.5715, 0.5633], ["Ga", 0.1782, 0.2774, 0.0766], ["O", 0.3673, 0.3589, 0.2704], ["O", 0.5215, 0.0302, 0.7534], ["Ga", 0.2924, 0.8586, 0.5148], ["O", 0.9515, 0.721, 0.6046], ["Ga", 0.2212, 0.3914, 0.3272], ["O", 0.1776, 0.8267, 0.2429], ["Ga", 0.3517, 0.304, 0.645], ["Ga", 0.025, 0.5125, 0.3318], ["Ga", 0.1395, 0.8002, 0.0829], ["Ga", 0.2609, 0.9576, 0.2769], ["O", 0.2263, 0.1662, 0.9734], ["O", 0.3178, 0.0214, 0.5602], ["O", 0.9462, 0.2094, 0.34], ["O", 0.0363, 0.6901, 0.8568], ["O", 0.0456, 0.3151, 0.0179], ["Ga", 0.9824, 0.1821, 0.9925], ["O", 0.4184, 0.5472, 0.0817], ["Si", 0.8185, 0.4487, 0.1579], ["O", 0.6573, 0.4866, 0.8513], ["Ga", 0.8057, 0.5238, 0.8861], ["Ga", 0.4984, 0.8323, 0.3203], ["O", 0.1579, 0.2605, 0.2381]]}, "run_times": ["r²SCAN and HSE06 on the channel in our DFT code, 2 runs (3 to 12 atoms): 8 to 30 s each on 16 vCPUs (AMD EPYC, Intel Xeon).", "melt, quench and vibrations of the glass with PET-MAD, 6 runs (125 atoms): 2,671 to 3,158 s each on 4 vCPUs (AMD EPYC).", "r²SCAN relaxation of the glass in our DFT code, 6 runs (125 atoms): 157 to 601 s each on 16 vCPUs (AMD EPYC, Intel Xeon).", "levels of the glass in our DFT code, once with HSE06 and twice with dielectric-dependent PBE0, 6 runs (125 atoms): 372 to 672 s each on 16 vCPUs (AMD EPYC).", "melt and quench of the film with PET-MAD, 16 runs (147 atoms): 2,360 to 4,564 s each on 4 vCPUs (AMD EPYC).", "relaxation of the sheet on the film with PET-MAD and D3, 16 runs (183 atoms): 611 to 953 s each on 4 vCPUs (AMD EPYC).", "r²SCAN+rVV10 relaxation of the stack in our DFT code, 16 runs (183 atoms): 59 to 314 s each on 16 vCPUs (AMD EPYC)."]}